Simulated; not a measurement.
{"formula": "BaZn2", "space_group": "Imma", "property": "Bader charges", "method": {"name": "r²SCAN, with Bader's analysis of the density", "program": "our DFT code", "known_error": "In our tests on over 100 crystals, our DFT code's and VASP's mean charges of an element differed by 0.01 e in the median, and by about 0.3 e at most, in perchlorates, where our DFT code's match a calculation with all the electrons."}, "notes": ["A Bader charge is not an oxidation state: in a salt it's usually smaller, and in an alloy it also counts how the atoms share the space.", "Our own script averages the atoms' charges, and gives any maximum of the density on a bond between two like atoms of a non-metal or metalloid to those atoms.", "Electrons between the atoms, as in an electride, count as an atom's unless the density has a maximum there."], "structure": {"cell": {"a": 5.051, "b": 8.12, "c": 7.537}, "sites": [["Ba", "4e", 0, 0.25, 0.0643], ["Zn", "8h", 0, 0.0834, 0.6543]], "relaxed_in": "r²SCAN", "starting_structure": "a calculated one from the Alexandria database"}, "values": {"mean_charges_e": {"Ba": 1.09, "Zn": -0.55}, "mean_basin_volumes_Å3": {"Ba": 28.3, "Zn": 24.5}}, "ground_state": {"method": "r²SCAN", "program": "our DFT code", "energy_above_hull_meV_per_atom": 26, "magnetic_order": "none"}, "run_times": {"this_property": ["Our DFT code, r²SCAN single point with Bader charges (6 atoms, 576 k-points): 31 s on 4 vCPUs (Intel Xeon)."]}}